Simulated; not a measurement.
{"formula": "SrPt3Cu2", "space_group": "P6/mmm", "property": "plasma frequency and Fermi velocity", "method": {"name": "r²SCAN", "program": "The DFT code and BoltzTraP2 26.3.1", "known_error": "In our tests on 28 metals, its plasma frequencies missed the measured ones by 13% in the median and were mostly too high, most of all in the magnets Fe and FeSn, at 1.7 and 2.6 times the measured."}, "notes": ["BoltzTraP2 interpolated the bands from 1037 irreducible k-points. The sums over the Fermi surface are at 300 K, without spin–orbit coupling. The plasma frequency is Drude's, unscreened. All electrons are taken to have one mean free path λ, which isn't calculated. Correlations that make electrons heavier are left out."], "values": {"plasma_frequency_eV": 3.86, "rms_fermi_velocity_1e5_m_per_s": 4.82, "resistivity_times_mean_free_path_1e-16_ohm_m2": 18.3, "lowest_plasma_frequency_eV": 3.83, "highest_plasma_frequency_eV": 3.91, "resistivity_times_mean_free_path_along_best_axis_1e-16_ohm_m2": 18.0, "resistivity_times_mean_free_path_along_worst_axis_1e-16_ohm_m2": 18.9}, "structure": {"cell": {"a": 5.424, "c": 4.098}, "sites": [["Sr", "1a", 0, 0, 0], ["Pt", "3g", 0.5, 0, 0.5], ["Cu", "2c", "1/3", "2/3", 0]], "relaxed_in": "r²SCAN", "starting_structure": "a calculated one from the Open Quantum Materials Database"}, "ground_state": {"method": "r²SCAN", "program": "dft", "energy_above_hull_meV_per_atom": 0, "magnetic_order": "none"}, "notes_on_the_results": {"notes": ["The plasma frequency is 3.83 eV in the ab plane and 3.91 along c, with a root mean square of 3.86. On their own k-mesh, these sums have 0.43 states per eV and atom at the Fermi level.", "The resistivity times λ is 18.0 × 10⁻¹⁶ Ω m² in the ab plane and 18.9 along c, with a harmonic mean of 18.3."]}, "run_times": {"this_property": ["r²SCAN single point with band energies, 5 runs (6 atoms, 640 k-points): from 13 s (bands at 72 k-points) to 30 s (bands at 320 k-points) on 4 vCPUs (AMD EPYC), summing to 1.9 min.", "r²SCAN single point with band energies, 2 runs (6 atoms, 640 k-points): 12 s (bands at 396 k-points) and 21 s (bands at 1,037 k-points) on 16 vCPUs (AMD EPYC).", "BoltzTraP2, band interpolation and Boltzmann transport, 4 runs (6 atoms, 5 bands): from 8 s (171 irreducible k-points) to 13 s (1,037 irreducible k-points) on 4 vCPUs (Intel Xeon), summing to 41 s.", "Together these used 19 vCPU-minutes."]}}